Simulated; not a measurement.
{"what": "The passage of one W atom through graphene with a four-atom hole (one C and its three neighbours) whose 6 rim atoms each carry one H.", "series": ["Metals through graphene with a four-atom hole (one C and its three neighbours) whose 6 rim atoms each carry one H (the metal changes)", "W through openings in graphene (the opening changes)"], "method": "Plane-wave PAW DFT in our DFT code, with a smooth cutoff about 510 eV, Gaussian smearing of 0.05 eV, a dipole correction and a search for lower electronic states at each minimum and top. Structures, and every value that names no other method, are from r²SCAN+rVV10 on a shifted 2×2 k-mesh, at its own lattice constant. The values of HSE06+rVV10, rev-vdW-DF2, RPBE are single points at those structures, and not their own minima or saddles. HSE06's rVV10 has our DFT code's own fitted damping. RPBE has no dispersion. Each value under energies includes the change that r²SCAN+rVV10 gave on a shifted 4×4 k-mesh. The periodic cell is neutral, with one guest, and the sheet free-standing, with no substrate, metal film or field. Energies are static, with no zero-point or thermal terms, and with collinear spin and no spin–orbit coupling.", "search": "The learned potential PET-MAD-S 1.6 proposed the structures: it dropped the atom on up to ten spots of each face (or of one, where they're alike) and put it at 16 random places in the sheet, all within 3.0 Å of the defect's middle, and relaxed 3 ways through, of which 1 had its minima relaxed in DFT. The minima and tops given here were then relaxed in r²SCAN+rVV10, with every atom free and the cell fixed, the tops by a climbing elastic band. The atom was also dropped into the widest channel in r²SCAN+rVV10 itself. The path is the lowest over all those hops, which may be joined through copies by symmetry. Hops that looked far lower than the highest weren't climbed. No path was tried on which the atom stays behind in place of one of the sheet's, so a lower route may exist.", "lab_check": "The barriers are unchecked, as we found no measured one for a metal's passage through a known opening. Against related measurements, mostly on supported sheets or bulk crystals, r²SCAN+rVV10 missed two of our marks. Taking a top under the free atom's energy plus 0.3 eV as passable, it gave 4 of 5 reported outcomes (3 of them inferred with DFT's help), but not the only one that was blocked, Au at bilayer silica. For K on graphene it gave a binding 46% (0.46 eV) stronger, and a height just over 7% lower, than those on graphite, against marks of 25% and 7%. It met our marks on 6 bond lengths in graphene's holes (1.2% off on average; 4 are EXAFS fits of N-doped carbon powders) and on adatoms' sites and magnetism (5 of 6 right, but not Co's site).", "known_errors": "The search can miss a lower path or minimum. A second one, with other random starts and twice the effort, moved 5 of 58 random cases' barriers by over 0.1 eV: one down by 0.4 eV (53%), and four up by 8 to 14%. Another learned potential led DFT to a barrier over 0.1 eV lower in 2 of 27 (by 4 to 5%), and to such a deeper minimum in 1 of 28 (by 7% of its binding). Cells about twice as large moved 10 barriers by 0.05 eV on average (1.5% of their mean, but 45% of the smallest), and their binding energies by up to 7%, though the cases that depend most on the k-mesh weren't among them. In 4 cases VASP, on the same structures, differed by up to 0.02 eV in the barrier (at most 8%) and up to 0.13 eV in the binding energy (29% of that one).", "definitions": "A minimum counts if the guest has pulled none of the sheet's atoms from its place and lies within 3.8 Å of the defect's axis, or else only where no other was found. A landing is the lowest such one that an atom dropped from that side relaxed into, which can lie within the sheet, or at which the proposed paths stopped at over 0.5 Å from the middle on that side, if the way from there has the same top. A barrier is the path's top over that landing, so it leaves out the energy to get away again afterwards. The binding energy is the free atom's and the empty sheet's, less that of the deepest minimum that counts, which needn't lie on the path. A height is over the sheet's middle plane, as that lies about the atom. The solid metal is bcc W.", "empty_sheet": {"cell": "C68H6", "unstrained_lattice_constant_A": 2.455, "faces_are_alike": true, "widest_straight_channel_radius_to_the_nuclei_A": 1.66, "buckling_A": 1.85, "cell_moment_muB": {"r²SCAN+rVV10": 2.0, "HSE06+rVV10": 2.0, "rev-vdW-DF2": 2.0, "RPBE": 2.0}, "work_function_of_the_upper_face_eV": 4.23, "about": "This is the lowest form that was found from starts near the plain cut. One whose atoms have hopped to other sites could be lower.", "largest_move_as_the_opening_relaxed_A": 1.59}, "free_atom_moment_muB": {"r²SCAN+rVV10": 6.0, "HSE06+rVV10": 6.0, "rev-vdW-DF2": 6.0, "RPBE": 6.0}, "outcome": "A trap lies on the path, out of which the atom has to climb about 2.3 eV in r²SCAN+rVV10, more than the barrier from above. In r²SCAN+rVV10 the opening holds the atom 1.8 eV more tightly than the perfect sheet does, so getting away costs more than passing.", "energies": {"barrier_from_above_eV": {"r²SCAN+rVV10": 0.68, "HSE06+rVV10": 0.71, "rev-vdW-DF2": 0.71, "RPBE": 0.67}, "binding_energy_eV": {"r²SCAN+rVV10": 2.38, "HSE06+rVV10": 2.47, "rev-vdW-DF2": 2.83, "RPBE": 1.91}, "top_over_the_free_atom_eV": {"r²SCAN+rVV10": -1.71, "HSE06+rVV10": -1.75, "rev-vdW-DF2": -2.12, "RPBE": -1.24}, "deepest_minimum_over_the_solid_metal_eV": {"r²SCAN+rVV10": 5.98}, "top_over_the_solid_metal_eV": {"r²SCAN+rVV10": 6.65}, "deepest_minimum_over_an_adatom_on_the_perfect_sheet_eV": {"r²SCAN+rVV10": -1.79, "HSE06+rVV10": -1.92, "rev-vdW-DF2": -2.15, "RPBE": -1.86}, "top_over_an_adatom_on_the_perfect_sheet_eV": {"r²SCAN+rVV10": -1.11, "HSE06+rVV10": -1.2, "rev-vdW-DF2": -1.44, "RPBE": -1.19}}, "agreement": {"barrier_from_above": "The 4 functionals span 0.04 eV (6% of r²SCAN+rVV10's value), and agree on the sign.", "binding_energy": "The 4 functionals span 0.92 eV (39% of r²SCAN+rVV10's value), and agree on the sign.", "top_over_the_free_atom": "The 4 functionals span 0.88 eV (51% of r²SCAN+rVV10's value), and agree on the sign."}, "landing_from_above": {"height_A": 1.34, "nearest_neighbours_A": {"C": [2.09, 2.09, 2.31, 2.31, 2.49]}, "guest_hirshfeld_moment_muB": 2.8, "guest_bader_charge_e": 0.85, "largest_move_of_a_sheet_atom_A": 2.07, "cell_moment_muB": {"r²SCAN+rVV10": 4.0, "HSE06+rVV10": 4.0, "rev-vdW-DF2": 4.0, "RPBE": 4.0}, "work_function_of_the_upper_face_eV": 4.18}, "top_of_the_path": {"height_A": 0.57, "nearest_neighbours_A": {"H": [2.08], "C": [2.13, 2.27, 2.38, 2.53]}, "guest_hirshfeld_moment_muB": 3.3, "guest_bader_charge_e": 1.0, "largest_move_of_a_sheet_atom_A": 1.53, "cell_moment_muB": {"r²SCAN+rVV10": 4.0, "HSE06+rVV10": 4.0, "rev-vdW-DF2": 4.0, "RPBE": 4.0}, "work_function_of_the_upper_face_eV": 4.03, "energy_of_bending_the_sheet_alone_eV": 1.9}, "lower_minimum_with_an_atom_of_the_sheet_out_of_its_place": {"under_the_deepest_that_counts_eV": 1.65, "height_A": -1.5, "from_the_axis_A": 1.57, "nearest_neighbours_A": {"H": [1.7, 1.72], "C": [1.93, 1.93]}, "sheet_bonds_opened": ["C–H from 1.08 to 3.13 Å", "C–H from 1.08 to 2.87 Å"]}, "path": {"about": "From above to below, in r²SCAN+rVV10, without the finer mesh. Energies count from the landing from above, and the images' include the smearing's entropy.", "steps": [{"minimum_eV": 0.0, "height_A": 1.34, "nearest_neighbours_A": {"C": [2.09, 2.09, 2.31, 2.31, 2.49]}}, {"hop": "climbed", "top_eV": 0.68, "images_height_A": [1.34, 1.23, 0.76, 0.57, 0.85, 0.98, 1.09, 1.2], "images_eV": [0.0, 0.17, 0.29, 0.68, 0.51, -0.11, -0.47, -0.51], "images_cell_moment_muB": [4.0, 4.0, 4.0, 4.0, 4.0, 2.0, 2.0, 2.0]}, {"minimum_eV": -0.51, "height_A": 1.2, "nearest_neighbours_A": {"H": [1.7], "C": [2.02, 2.07, 2.56]}}, {"hop": "a copy of another by symmetry", "top_eV": 0.11, "images_height_A": [1.22, 0.02, 0.1, 0.22, -1.04, -1.25, -0.09, 0.11, 0.0], "images_eV": [-0.51, 0.11, -0.83, -1.09, -1.17, -1.47, -0.86, -0.8, -0.93], "images_cell_moment_muB": [2.0, 0.0, 0.0, 0.0, 0.0, 0.0, 0.0, 0.0, 0.0], "its_dips_relaxed": [{"minimum_eV": -1.65, "height_A": -1.5, "nearest_neighbours_A": {"H": [1.7, 1.72], "C": [1.93, 1.93]}}]}, {"minimum_eV": -0.93, "height_A": -0.0, "nearest_neighbours_A": {"H": [1.74, 1.74], "C": [1.94, 1.94]}}, {"hop": "climbed", "top_eV": 0.11, "images_height_A": [-0.0, -0.11, 0.09, 1.25, 1.04, -0.22, -0.1, -0.02, -1.22], "images_eV": [-0.93, -0.8, -0.86, -1.47, -1.17, -1.09, -0.83, 0.11, -0.51], "images_cell_moment_muB": [0.0, 0.0, 0.0, 0.0, 0.0, 0.0, 0.0, 0.0, 2.0], "its_dips_relaxed": [{"minimum_eV": -1.65, "height_A": 1.5, "nearest_neighbours_A": {"H": [1.7, 1.72], "C": [1.93, 1.93]}}]}, {"minimum_eV": -0.51, "height_A": -1.22, "nearest_neighbours_A": {"H": [1.7], "C": [2.02, 2.07, 2.56]}}, {"hop": "a copy of another by symmetry", "top_eV": 0.68, "images_height_A": [-1.2, -1.09, -0.98, -0.85, -0.57, -0.76, -1.23, -1.34], "images_eV": [-0.51, -0.47, -0.11, 0.51, 0.68, 0.29, 0.17, 0.0], "images_cell_moment_muB": [2.0, 2.0, 2.0, 4.0, 4.0, 4.0, 4.0, 4.0]}, {"minimum_eV": 0.0, "height_A": -1.34, "nearest_neighbours_A": {"C": [2.09, 2.09, 2.31, 2.31, 2.49]}}], "crosses_this_far_from_the_axis_A": 0.8}, "structures": {"about": "Cartesian positions in Å, from r²SCAN+rVV10, of the guest and of 24 of the sheet's atoms about its way.", "cell": [[14.728, 0.0, 0.0], [-7.364, 12.755, 0.0], [0.0, 0.0, 14.0]], "empty": ["C -1.37 2.21 0.92", "C -1.26 3.55 0.54", "C 1.23 -2.29 -0.92", "C 2.45 -2.87 -0.54", "C 2.52 0.05 -0.02", "C 3.68 -0.70 -0.20", "C 1.30 2.16 0.02", "C 2.51 1.45 0.00", "C 1.24 3.54 0.20", "C 3.68 -2.13 -0.35", "C -3.67 -0.69 0.25", "C -3.65 -2.11 0.00", "C -2.43 -2.83 -0.25", "C -2.55 0.05 0.67", "C -2.54 1.46 0.68", "C 0.00 -4.30 -0.33", "C -1.23 -2.23 -0.67", "C -0.01 -2.93 -0.68", "H -1.23 -1.19 -0.97", "H -1.65 -0.47 0.97", "H -0.54 1.70 1.38", "H 0.41 1.59 -0.18", "H 1.58 -0.44 0.17", "H 1.20 -1.31 -1.38"], "landing_from_above": ["W 1.84 -1.06 0.74", "C -1.32 2.18 0.78", "C -1.24 3.53 0.43", "C 1.18 -2.22 -0.87", "C 2.46 -2.88 -0.54", "C 2.51 0.09 -0.87", "C 3.72 -0.69 -0.54", "C 1.31 2.20 -0.42", "C 2.50 1.50 -0.46", "C 1.23 3.55 -0.01", "C 3.70 -2.14 -0.53", "C -3.68 -0.69 0.42", "C -3.67 -2.12 0.22", "C -2.46 -2.84 -0.01", "C -2.55 0.05 0.77", "C -2.52 1.45 0.69", "C -0.01 -4.29 -0.14", "C -1.25 -2.24 -0.43", "C -0.05 -2.92 -0.46", "H -1.26 -1.20 -0.75", "H -1.64 -0.45 1.07", "H -0.43 1.64 1.07", "H 0.41 1.69 -0.74", "H 2.02 -0.09 -1.82", "H 1.09 -1.71 -1.82"], "top_of_the_path": ["W -0.09 -0.83 0.24", "C -1.31 2.21 0.79", "C -1.23 3.56 0.45", "C 1.18 -2.29 -0.97", "C 2.46 -2.87 -0.56", "C 2.51 0.13 -0.61", "C 3.67 -0.67 -0.42", "C 1.33 2.25 -0.36", "C 2.51 1.52 -0.31", "C 1.24 3.57 0.06", "C 3.67 -2.12 -0.46", "C -3.63 -0.70 0.25", "C -3.66 -2.13 0.07", "C -2.48 -2.87 -0.19", "C -2.44 0.02 0.59", "C -2.46 1.46 0.60", "C -0.01 -4.31 -0.21", "C -1.29 -2.27 -0.77", "C -0.04 -3.00 -0.73", "H -1.49 -1.63 -1.64", "H -1.79 -0.47 1.37", "H -0.41 1.69 1.13", "H 0.43 1.74 -0.70", "H 1.76 -0.16 -1.32", "H 1.20 -1.69 -1.89"]}, "run_times": ["relaxation with r²SCAN+rVV10 in our DFT code (2 atoms): 4 s on 8 vCPUs (AMD EPYC).", "starting structures, relaxed by the learned potential PET-MAD-S 1.6 (74 atoms): 132 s on 4 vCPUs (AMD EPYC).", "r²SCAN+rVV10 relaxations in our DFT code, with searches for lower electronic states, 22 runs (74 to 75 atoms): 167 to 944 s each on 16 vCPUs (AMD EPYC).", "a search for resting places and paths, by the learned potential PET-MAD-S 1.6 (75 atoms): 1,603 s on 8 vCPUs (AMD EPYC).", "r²SCAN+rVV10 climbing elastic band in our DFT code, with a search for lower electronic states at its top, 3 runs (75 atoms): 1,467 to 5,037 s each on 16 vCPUs (AMD EPYC, Intel Xeon).", "single points in our DFT code, with searches for lower electronic states, by r²SCAN+rVV10, rev-vdW-DF2, RPBE, 4 runs (1 to 75 atoms): 49 to 1,247 s each on 16 vCPUs (AMD EPYC, Intel Xeon).", "HSE06+rVV10 single point in our DFT code, started from r²SCAN+rVV10's, with searches for lower electronic states, 4 runs (1 to 75 atoms): 19 to 47 s each on one H200.", "single points in our DFT code, with searches for lower electronic states, by r²SCAN+rVV10 (74 atoms): 242 s on 16 vCPUs (Intel Xeon).", "r²SCAN+rVV10 relaxation of the solid metal in our DFT code (1 atoms): 9 s on 8 vCPUs (AMD EPYC)."]}